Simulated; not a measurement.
{"material": "amorphous SiO₂/largely crystalline HfO₂ with an oxide layer of 75% Te and 25% Zr", "family": "dipole layers between amorphous silica and largely crystalline hafnia", "design": {"dopant": "Te", "codopant": "Zr", "share": 25}, "added_cations_1e14_per_cm2": {"Te": 5.44, "Zr": 1.81}, "method": "Learned potentials made this structure. NEP89 quenched the two films, and PET-MAD relaxed them, and then, with every mass set to 25 u, melted the middle of the stack at 5000 K, held it at 3200 K for 4.5 ps, cooled it to 1400 K in 9 ps and then to 100 K, and relaxed it. r²SCAN at 500 eV (PAW, Γ point, dipole correction) then relaxed it for up to 12 steps, towards 0.12 eV/Å. Atoms tagged 0 stayed where the potentials put them, and those tagged 2 moved as one body. The undoped stacks' and crystalline oxides' values were calculated beforehand in the DFT code, with the same PAW files. A threshold shift is the vacuum step of a blank, which is the same stack with a layer of HfO₂, less this stack's.", "check_against_measurements": "This method missed its check: for six elements, differences between mean shifts were 0.32 V off, where 0.25 was allowed and predicting no change gives 0.44. That supports a large change's direction, and not its size. The other quantities are unchecked. No measured shift was compared for Te. No measured shift was compared for Zr.", "limits": "There is no silicon channel, gate metal or fixed charge, and the layer was put at the interface by hand. The potentials have no explicit long-range electrostatics. PET-MAD's energies favour large dipoles more than r²SCAN's do, so it probably exaggerates differences between layers. The slab's free faces can set its gap. The melt's height is fixed by an assumed volume for each oxide, which the added thickness mostly repeats.", "note": "This is one small glass. Its step scatters from glass to glass by 0.6 to 1.2 V, depending on the layer, so only the mean of many is a prediction. A state's shares are as the DFT code divides it among the atoms, and another division would give other shares.", "zero_of_the_shifts": "The blank only adds HfO₂ to HfO₂, which should shift nothing, yet its vacuum step lies 0.26 ± 0.05 V from that of the stack with no layer, for an unknown cause. So the zero of these shifts is unsure by about that much, and those from the blank were mostly more negative than the measured ones.", "threshold_shift_of_all_cells_V": {"mean": -0.697, "standard_error": 0.067, "cells": 126, "mean_from_the_stack_with_no_layer": -0.439}, "r2SCAN": {"vacuum_step_hafnia_less_silica_eV": -0.649, "slab_gap_eV": 3.436, "highest_filled_state_shares": {"O": 0.95, "Si": 0.0, "Hf": 0.05, "Zr": 0.0, "Te": 0.0}, "lowest_empty_state_shares": {"O": 0.42, "Si": 0.0, "Hf": 0.04, "Zr": 0.01, "Te": 0.53}, "threshold_shift_V": 0.101, "largest_force_left_eV_per_angstrom": 0.09, "dopants": {"Te": {"effective_coordination_number": 3.08, "oxygen_bond_angstrom": 1.895, "share_of_its_oxygens_on_Si": 0.16, "share_of_its_oxygens_on_Hf": 0.63}, "Zr": {"effective_coordination_number": 6.27, "oxygen_bond_angstrom": 2.119, "share_of_its_oxygens_on_Si": 0.23, "share_of_its_oxygens_on_Hf": 0.46}}, "Si_O_Si_bridges": 45, "oxygens_on_one_Si": 6, "O_O_bonds": 0}, "structure_from_the_learned_potentials": {"cell_angstrom": [10.5, 10.5, 30.0], "elements": "O O Si Si O O O O O Si O O O Si Si Si O O Si O Si O O Si O Si O Si O O O O O O O Si Si O Si O Si Si Si O O O Si Si O Si O O O O Si O O Si O O O O O O Si O O O O O Si O Hf O O O O Hf Hf Hf O O O O O Hf O Hf O Hf O O O O Hf Hf O O Hf O O O Hf Hf Hf O O O O Hf O O Hf O O Hf Hf O O O O O O O O Hf O Hf O O O O Hf O O O Hf Hf O Hf O O Hf O O Zr O O O Te O O O Zr Te O O O O Te O O Te O O O Te Te", "tags": "010111000101001111101011001110110110000000100001010000011011101101010011221212221111212121112222121211121222112221121122122111121112122122211212111111111111111111111111", "positions_angstrom": [[4.548, 9.423, 6.271], [9.788, 3.413, 9.395], [1.286, 8.733, 8.88], [0.642, 2.558, 9.736], [3.933, 2.218, 13.225], [3.689, 0.465, 10.265], [8.358, 1.677, 8.441], [8.595, 7.397, 7.734], [8.01, 4.345, 7.546], [4.052, 6.76, 10.204], [7.079, 8.586, 5.781], [0.694, 1.551, 11.03], [4.397, 6.359, 8.658], [4.321, 5.8, 7.161], [3.751, 9.755, 11.347], [3.567, 1.612, 14.675], [8.971, 8.72, 10.092], [7.74, 5.394, 12.208], [9.165, 5.936, 11.6], [0.946, 1.65, 8.423], [9.362, 7.406, 9.151], [2.76, 8.645, 8.192], [6.003, 1.405, 9.698], [4.074, 3.552, 12.329], [8.089, 6.135, 5.555], [7.242, 4.876, 6.202], [7.809, 9.564, 12.429], [4.414, 1.805, 9.752], [4.227, 2.666, 15.793], [6.336, 0.711, 5.299], [3.785, 8.326, 10.565], [2.6, 6.116, 10.621], [6.229, 2.314, 7.338], [5.002, 9.753, 12.313], [2.624, 4.305, 12.404], [0.662, 1.818, 6.812], [0.393, 9.435, 6.205], [3.767, 2.085, 8.273], [6.037, 2.273, 5.741], [2.039, 2.406, 6.236], [8.977, 3.139, 8.01], [6.831, 1.205, 8.339], [1.062, 0.023, 11.451], [0.237, 0.528, 5.906], [6.647, 10.227, 7.718], [4.456, 2.57, 5.6], [3.451, 2.866, 6.855], [9.105, 8.868, 11.711], [1.895, 8.942, 5.763], [1.706, 4.894, 11.206], [9.952, 2.892, 6.727], [6.951, 3.549, 5.229], [3.434, 4.455, 7.138], [9.718, 8.455, 5.612], [8.378, 7.651, 6.147], [4.316, 3.045, 10.788], [1.669, 3.756, 10.044], [3.227, 8.516, 6.618], [10.249, 9.934, 12.193], [0.157, 5.208, 11.742], [3.708, 7.972, 14.73], [3.613, 6.975, 6.291], [5.312, 4.488, 12.836], [5.374, 6.228, 10.971], [6.135, 9.835, 6.22], [8.889, 6.128, 10.011], [0.512, 7.299, 9.056], [9.418, 7.403, 12.308], [0.296, 9.447, 7.818], [5.799, 5.492, 6.595], [6.112, 5.878, 12.395], [1.257, 9.617, 10.161], [1.459, 0.09, 23.241], [5.294, 8.845, 22.762], [3.884, 3.495, 20.761], [0.091, 0.094, 24.714], [9.197, 0.085, 20.905], [9.296, 1.84, 24.341], [1.458, 7.09, 23.24], [9.296, 8.839, 24.344], [1.208, 5.344, 19.222], [8.815, 1.887, 19.138], [3.649, 8.845, 19.054], [6.471, 0.627, 14.211], [5.339, 7.093, 24.72], [5.072, 5.288, 20.602], [8.151, 0.09, 24.77], [2.326, 3.64, 19.462], [2.571, 1.84, 22.958], [10.283, 5.388, 20.676], [3.91, 7.002, 20.736], [8.956, 8.851, 19.062], [0.092, 7.093, 24.715], [8.151, 3.591, 24.768], [4.043, 8.839, 24.345], [6.708, 7.091, 23.246], [2.761, 6.73, 17.155], [0.044, 5.346, 22.757], [2.401, 10.448, 19.331], [7.819, 1.841, 22.958], [1.221, 7.122, 21.072], [2.936, 5.232, 15.074], [7.763, 3.72, 19.303], [1.458, 3.591, 23.24], [5.029, 8.82, 20.626], [8.15, 7.09, 24.771], [5.339, 0.092, 24.719], [7.82, 5.342, 22.957], [2.226, 3.429, 17.326], [5.058, 1.776, 20.692], [7.822, 8.84, 22.958], [5.34, 3.592, 24.72], [4.043, 5.34, 24.346], [6.94, 8.712, 15.372], [1.158, 3.587, 21.125], [4.044, 1.839, 24.347], [7.768, 0.039, 19.437], [6.436, 3.537, 21.008], [0.044, 8.845, 22.758], [5.293, 5.345, 22.763], [6.398, 7.096, 21.132], [0.091, 3.592, 24.713], [2.898, 3.591, 24.768], [9.171, 7.141, 20.949], [1.149, 1.906, 19.154], [10.216, 1.873, 20.648], [9.158, 3.631, 20.882], [6.708, 0.09, 23.247], [8.936, 5.388, 19.17], [7.72, 0.073, 17.302], [6.33, 1.601, 19.069], [2.899, 0.09, 24.769], [2.455, 7.104, 19.31], [0.044, 1.845, 22.756], [2.572, 8.841, 22.954], [1.209, 0.058, 21.03], [9.295, 5.34, 24.342], [6.707, 3.591, 23.246], [5.292, 1.846, 22.762], [3.945, 4.713, 16.838], [3.698, 5.223, 18.877], [2.898, 7.09, 24.768], [10.329, 8.833, 20.628], [2.571, 5.341, 22.956], [3.89, 0.114, 20.836], [5.34, 9.083, 14.13], [6.45, 0.125, 21.125], [2.404, 10.139, 12.27], [7.854, 7.015, 17.279], [7.453, 5.542, 16.14], [4.091, 0.134, 14.937], [6.441, 5.438, 19.2], [6.432, 8.866, 19.22], [7.721, 7.129, 19.458], [5.172, 1.668, 17.393], [1.93, 1.818, 14.954], [7.864, 4.027, 17.164], [3.782, 1.6, 18.79], [9.147, 0.0, 14.872], [1.147, 1.901, 16.73], [1.164, 8.756, 19.081], [5.308, 3.478, 17.826], [2.285, 6.968, 15.325], [5.574, 5.667, 16.237], [5.981, 7.138, 13.361], [2.006, 0.336, 17.251], [8.107, 0.719, 13.429], [8.47, 9.208, 16.297]]}, "structure_after_r2SCAN": {"cell_angstrom": [10.5, 10.5, 30.0], "elements": "O O Si Si O O O O O Si O O O Si Si Si O O Si O Si O O Si O Si O Si O O O O O O O Si Si O Si O Si Si Si O O O Si Si O Si O O O O Si O O Si O O O O O O Si O O O O O Si O Hf O O O O Hf Hf Hf O O O O O Hf O Hf O Hf O O O O Hf Hf O O Hf O O O Hf Hf Hf O O O O Hf O O Hf O O Hf Hf O O O O O O O O Hf O Hf O O O O Hf O O O Hf Hf O Hf O O Hf O O Zr O O O Te O O O Zr Te O O O O Te O O Te O O O Te Te", "tags": "010111000101001111101011001110110110000000100001010000011011101101010011221212221111212121112222121211121222112221121122122111121112122122211212111111111111111111111111", "positions_angstrom": [[4.548, 9.423, 6.271], [9.797, 3.396, 9.4], [1.286, 8.733, 8.88], [0.635, 2.52, 9.752], [4.04, 2.115, 13.394], [3.812, 0.319, 10.224], [8.358, 1.677, 8.441], [8.595, 7.397, 7.734], [8.01, 4.345, 7.546], [4.088, 6.677, 10.229], [7.079, 8.586, 5.781], [0.674, 1.496, 11.041], [4.397, 6.359, 8.658], [4.321, 5.8, 7.161], [3.838, 9.67, 11.384], [3.804, 1.353, 14.81], [8.977, 8.666, 10.124], [7.801, 5.242, 12.148], [9.217, 5.827, 11.567], [0.946, 1.65, 8.423], [9.366, 7.375, 9.154], [2.76, 8.645, 8.192], [6.021, 1.436, 9.694], [4.096, 3.402, 12.426], [8.089, 6.135, 5.555], [7.242, 4.876, 6.202], [7.909, 9.463, 12.524], [4.414, 1.734, 9.754], [4.595, 2.243, 15.967], [6.336, 0.711, 5.299], [3.8, 8.229, 10.617], [2.663, 5.998, 10.677], [6.229, 2.314, 7.338], [5.069, 9.601, 12.376], [2.64, 4.169, 12.48], [0.662, 1.818, 6.812], [0.393, 9.435, 6.205], [3.767, 2.085, 8.273], [6.037, 2.273, 5.741], [2.039, 2.406, 6.236], [8.977, 3.139, 8.01], [6.831, 1.205, 8.339], [1.113, -0.018, 11.464], [0.237, 0.528, 5.906], [6.647, 10.227, 7.718], [4.456, 2.57, 5.6], [3.451, 2.866, 6.855], [9.17, 8.771, 11.738], [1.895, 8.942, 5.763], [1.764, 4.78, 11.252], [9.952, 2.892, 6.727], [6.951, 3.549, 5.229], [3.434, 4.455, 7.138], [9.718, 8.455, 5.612], [8.378, 7.651, 6.147], [4.25, 2.881, 10.877], [1.704, 3.673, 10.069], [3.227, 8.516, 6.618], [10.332, 9.823, 12.214], [0.201, 5.099, 11.738], [4.072, 7.632, 15.019], [3.613, 6.975, 6.291], [5.363, 4.358, 12.806], [5.424, 6.1, 10.935], [6.135, 9.835, 6.22], [8.931, 6.066, 9.985], [0.512, 7.299, 9.056], [9.459, 7.287, 12.292], [0.296, 9.447, 7.818], [5.799, 5.492, 6.595], [6.18, 5.72, 12.342], [1.288, 9.608, 10.156], [1.929, -0.457, 23.449], [5.764, 8.297, 22.97], [4.366, 2.968, 21.004], [0.56, -0.454, 24.922], [9.649, -0.457, 21.102], [9.766, 1.292, 24.55], [1.928, 6.543, 23.448], [9.766, 8.291, 24.552], [1.701, 4.811, 19.454], [9.251, 1.341, 19.33], [4.121, 8.318, 19.267], [6.689, 0.346, 14.453], [5.809, 6.546, 24.928], [5.558, 4.751, 20.809], [8.621, -0.458, 24.978], [2.816, 3.106, 19.702], [3.041, 1.293, 23.166], [10.759, 4.855, 20.881], [4.385, 6.457, 20.938], [9.421, 8.312, 19.261], [0.561, 6.546, 24.923], [8.62, 3.043, 24.976], [4.513, 8.291, 24.553], [7.177, 6.543, 23.454], [3.224, 6.219, 17.375], [0.513, 4.798, 22.965], [2.863, 9.91, 19.534], [8.289, 1.293, 23.166], [1.689, 6.595, 21.277], [3.441, 4.821, 15.247], [8.249, 3.202, 19.494], [1.928, 3.043, 23.449], [5.499, 8.28, 20.832], [8.62, 6.542, 24.979], [5.809, -0.455, 24.927], [8.29, 4.794, 23.165], [2.642, 2.954, 17.566], [5.529, 1.24, 20.906], [8.291, 8.292, 23.166], [5.809, 3.045, 24.928], [4.513, 4.792, 24.554], [7.136, 8.322, 15.455], [1.626, 3.035, 21.337], [4.514, 1.292, 24.555], [8.225, -0.519, 19.622], [6.92, 2.972, 21.181], [0.514, 8.297, 22.966], [5.763, 4.798, 22.971], [6.875, 6.545, 21.328], [0.56, 3.044, 24.921], [3.368, 3.044, 24.976], [9.634, 6.598, 21.148], [1.587, 1.39, 19.353], [10.661, 1.332, 20.861], [9.622, 3.101, 21.069], [7.178, -0.458, 23.455], [9.431, 4.86, 19.344], [8.108, -0.496, 17.473], [6.727, 1.001, 19.208], [3.369, -0.458, 24.977], [2.929, 6.571, 19.529], [0.513, 1.298, 22.964], [3.042, 8.293, 23.162], [1.67, -0.469, 21.222], [9.765, 4.793, 24.551], [7.177, 3.043, 23.454], [5.762, 1.298, 22.97], [4.389, 4.2, 17.023], [4.191, 4.668, 19.079], [3.368, 6.542, 24.976], [10.791, 8.296, 20.831], [3.041, 4.793, 23.164], [4.354, -0.413, 21.023], [5.535, 8.843, 14.172], [6.92, -0.408, 21.316], [2.479, 10.138, 12.253], [8.24, 6.516, 17.442], [7.899, 5.024, 16.331], [4.263, -0.169, 14.907], [6.926, 4.891, 19.396], [6.893, 8.308, 19.428], [8.197, 6.59, 19.654], [5.552, 1.155, 17.597], [2.202, 1.51, 15.222], [8.341, 3.52, 17.333], [4.203, 1.156, 19.024], [9.363, -0.443, 14.963], [1.542, 1.432, 17.041], [1.636, 8.227, 19.282], [5.804, 2.949, 17.963], [2.732, 6.513, 15.571], [6.038, 5.138, 16.403], [6.102, 6.996, 13.288], [2.494, -0.113, 17.454], [8.315, 0.477, 13.676], [8.712, 8.696, 16.332]]}, "run_times": ["melt and quench of 2 cells with the learned potential PET-MAD, 64 runs (168 atoms): 2,189 to 7,628 s each on 4 vCPUs (AMD EPYC, Intel Xeon).", "r²SCAN relaxation, 128 runs (168 atoms): 124 to 956 s each on 16 vCPUs (AMD EPYC, Intel Xeon).", "HSE06 single point, 3 runs (168 atoms): 392 to 545 s each on 16 vCPUs (AMD EPYC)."]}